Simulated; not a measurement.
{"formula": "Hg2ReO5(OH)", "space_group": "Cm", "property": "relaxed structure and formation energy", "method": {"name": "r²SCAN+rVV10", "program": "our DFT code", "known_error": "On molecular and organic crystals with hydrogen in our tests, none with a Hubbard U, it put 14 formation energies 0.1 eV per atom below their measured enthalpies, and made volumes 5% too small, on average. Its competing phases and elements may have used any of our builds. Put on one zero, their energies agreed within 0.13 meV per atom in nine of ten, but about one magnetic run in fifty ended in another state."}, "notes": ["A learned potential took the relaxation's first steps, and DFT finished it. No distortion of lower symmetry was looked for, except any that an order of spins or orbitals brings, so the crystal may be unstable against one.", "The values with spin–orbit coupling rest on a further run, with no atom moved. All the others leave it out. In our tests on six compounds, our DFT code and VASP differed by 0.01 eV per atom on average in the coupling's effect on the formation energy.", "The hull is built from a list of measured and predicted phases of these elements, in the same method. Most of those were relaxed by a learned potential and then loosely by DFT, which in a few left the potential's cell as it was.", "In our tests the cohesive energies of 22 transition metals missed by 0.4 eV per atom on average, and a compound carries its elements' errors in proportion.", "A label such as O1 counts that element's sites, in the structure's order.", "Our list of phases has no other structure of this formula, so none was compared.", "The gap in r²SCAN+rVV10 is typically 20 to 30% too narrow, by our tests."], "values": {"formation_energy_eV_per_atom": -1.098, "energy_above_hull_meV_per_atom": 49, "cohesive_energy_eV_per_atom": 3.99, "band_gap_eV": 2.71, "gap_is_direct": false, "least_direct_gap_eV": 2.76, "density_g_per_cm3": 7.39, "volume_Å3_per_atom": 15.38, "magnetic_order": "none", "formation_energy_with_spin_orbit_eV_per_atom": -1.088, "band_gap_with_spin_orbit_eV": 2.65, "least_direct_gap_with_spin_orbit_eV": 2.74, "dimensions_of_bonding": 1, "is_polar": true, "nearest_neighbours_Å": {"O–H": 1.01, "Re–O": 1.72, "Hg–O": 2.03}, "neighbours": {"Hg": "5 O (2 at 2.03 to 2.07 and 3 at 2.72 to 2.79 Å, the nearest two 173° apart) [2 more O at 2.95 to 2.97 Å]", "Re": "5 O (4 at 1.72 to 1.77 and 1 at 2.45 Å) [ReO₄ tetrahedron, angles 102 to 116°]", "O1 and O5": "1 Re at 1.74 to 1.77 Å and 2 Hg at 2.72 to 2.79 Å", "O2": "1 H at 1.01 Å and 2 Hg at 2.07 Å (Hg–O–Hg 111°)", "O3": "1 Re at 1.72 Å", "O4": "1 H at 1.63 Å (bonded to another atom), 2 Hg at 2.03 Å (Hg–O–Hg 111°) and 1 Re at 2.45 Å", "H": "1 O at 1.01 Å, facing 1 O at 1.63 Å (O–H···O 177°)"}, "shortest_distances_of_other_pairs_Å": {"Hg–Hg": 3.34, "Hg–Re": 3.53}, "lowest_mixture_of_other_formulas": [{"formula": "Hg4Re2O11", "space_group": "P2_1/c", "share_of_atoms": 0.85, "formation_energy_eV_per_atom": -1.161, "structure_is_from": "OQMD"}, {"formula": "H2O", "space_group": "R-3", "share_of_atoms": 0.15, "formation_energy_eV_per_atom": -1.067, "structure_is_from": "the Materials Project"}], "energy_above_that_mixture_meV_per_atom": 49}, "structure": {"cell": {"a": 8.85, "b": 6.754, "c": 6.546, "beta": 128.2}, "sites": [["Hg", "4b", 0, 0.2476, 0], ["Re", "2a", 0.0641, 0, 0.5476], ["O", "2a", 0.1818, 0, 0.8857], ["O", "2a", 0.5488, 0, 0.8696], ["O", "2a", 0.8225, 0, 0.4024], ["O", "2a", 0.918, 0, 0.0848], ["O", "4b", 0.146, 0.2186, 0.5068], ["H", "2a", 0.6888, 0, 0.9454]], "relaxed_in": "r²SCAN+rVV10", "before_relaxation": {"source": "a calculated one from the Alexandria database", "space_group": "Cm", "cell": {"a": 9.115, "b": 6.932, "c": 6.894, "beta": 126.86}, "sites": [["Hg", "4b", 0, 0.2457, 0], ["Re", "2a", 0.0716, 0, 0.5519], ["O", "2a", 0.1781, 0, 0.8705], ["O", "2a", 0.5608, 0, 0.895], ["O", "2a", 0.8355, 0, 0.4054], ["O", "2a", 0.9137, 0, 0.0724], ["O", "4b", 0.1493, 0.212, 0.5004], ["H", "2a", 0.6972, 0, 0.9668]]}}, "notes_on_the_results": {"notes": ["Through its 5 O, Hg shares edges with 1 Hg and 1 Re, and corners with 3 Hg (Hg–O–Hg 111 to 139°) and 2 Re. Through its 5 O, Re shares edges with 2 Hg, and corners with 4 Hg.", "The strongest bonds, judged by their lengths, form chains, and the shortest contact between those is O–H at 1.63 Å. Between atoms other than H it is O–O at 2.64 Å.", "The formation energy is relative to solid Hg, hcp Re, O₂ molecules and H₂ molecules.", "No moments survive from a start with parallel spins.", "The band gap is indirect, from the zone-boundary point k = (0.5, 0.5, 0) to Γ. The least direct gap lies at Γ. Here k is in the reciprocal axes of the conventional cell."]}, "run_times": {"relaxation_and_ground_state": ["The learned potential PET-MAD, first guess at the structure, which DFT may not use (10 atoms): 12 s on 4 vCPUs (AMD EPYC).", "Our DFT code, r²SCAN+rVV10 single point, 2 runs (10 atoms): 8 s (36 k-points) and 24 s (4×4×4 k-mesh, spin-polarised) on 4 vCPUs (Intel Xeon).", "Our DFT code, r²SCAN+rVV10 relaxation, 2 runs (10 atoms): 10 s (4×4×4 k-mesh, 12 steps) and 10 s (252 k-points, 2 steps) on 16 vCPUs (Intel Xeon).", "Our DFT code, r²SCAN+rVV10 single point with band energies (10 atoms, 4×4×4 k-mesh, bands at 125 k-points): 11 s on 16 vCPUs (Intel Xeon).", "Our DFT code, r²SCAN+rVV10 single point with band energies, 2 runs (10 atoms, 4×4×4 k-mesh): 15 s (bands at 37 k-points) and 18 s (bands at 15 k-points) on 4 vCPUs (Intel Xeon).", "Our DFT code, r²SCAN+rVV10+SOC single point with band energies (10 atoms, 36 k-points, bands at 12 k-points): 12 s on 16 vCPUs (Intel Xeon).", "Together these used 17 vCPU-minutes."]}}